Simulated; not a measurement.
{"fragment": "IrH(PF3)2", "formula": "IrP2HF6", "face": "IrAl(110)", "about": "Part of a network of reactions for the thermal atomic layer deposition of IrAl on itself. The slab was cut from the crystal at rev-vdW-DF2's lattice (a = 3.006 Å), and is 6.5 Å thick, with its lowest 50% of atoms held and Al and Ir outermost. In rev-vdW-DF2 it had the lowest surface energy, by only 1 to 3%, of 8 endings of 5 low-index faces that aren't polar, each in its smallest cell, at chemical potentials midway between those of the film's equilibria with its two neighbouring solids. In rev-vdW-DF2's tests of this slab with Cl, CO and an adatom, a finer k-mesh than the energies' moved an energy of adsorption by up to 0.04 eV (2.2%), a wider cell (where the site was the same) by 0.02 eV (1.0%), and more held layers by 0.08 eV (4.1%), where the percentages are of those energies' mean size.", "method": "Plane-wave PAW DFT. rev-vdW-DF2 made the structures and vibrations, from starts that learned potentials proposed, and r²SCAN+rVV10, optB88-vdW and RPBE are single points on those structures. optB88-vdW is close kin to rev-vdW-DF2, so their agreement shows little, and RPBE has no dispersion, so it binds large fragments too weakly. A star marks what is adsorbed. Each fragment is alone in its cell on a clean face, where a film that grows is crowded and rough. Energies are electronic, with no zero-point energy unless they say so. The slab is Al32Ir32, with its lowest 32 atoms held, in a cell of 1.02 nm² by 25 Å, with a dipole correction. Its k-mesh is 2×2 shifted for structures and 3×3 for energies, which are extrapolated from a Gaussian smearing of 0.2 eV. Each energy had a search for lower electronic states. rev-vdW-DF2's also tested for a magnet, and the other methods have spin only where it found one. Free molecules and solids were relaxed in rev-vdW-DF2 too, in cells and meshes of their own, and each method has one cutoff for them and the slab. Atoms count as bonded within 1.22 times the sum of their covalent radii plus 0.1 Å, and hollows of different stacking aren't told apart. Wavenumbers are with the slab held still, so by the reduced mass the stretch of a bond to one of its atoms is too low, by up to about half where that atom is much the lighter.", "search": "The learned potential PET-MAD relaxed 112 starts, which were made by docking it at random sites. It then tried 96 changes to the lowest. Another learned potential relaxed 144 more starts. DFT relaxed 5 of the proposed structures.", "known_errors": ["Against 9 binding energies of H, O and small molecules on Ru, Rh and Ir, derived from measurements, the mean absolute error was 0.33 eV (29% of the mean size) in rev-vdW-DF2, 0.49 (43%) in r²SCAN+rVV10, 0.33 (29%) in optB88-vdW and 0.29 (25%) in RPBE. In rev-vdW-DF2, all of them were too strong. RPBE's error is mostly that of NH₃ and two alkanes, which it binds too weakly or not at all. In rev-vdW-DF2, 7 differences between them of over 0.2 eV (0.61 on average) were 25% off, and 100% had the right sign. So rev-vdW-DF2 missed our pass mark (0.2 eV and 25%, with differences under 50% off and 85% right in sign). Trends between faces are barely tested. No measured case had a halogen, a precursor or a large ligand, or was on Mo or a compound.", "In all 26 whole reactions that were checked against tabulated enthalpies (of metal halides, carbonyls and RuO₄), all four methods put the way from the gaseous precursor to the film too far uphill, by a mean 1.6 to 1.9 eV a molecule (47% to 57% of the mean size). Their spread doesn't show this error, and how it's shared among the steps is unknown.", "A random 75 early fragments were searched again, about three times as hard and from another seed. In rev-vdW-DF2 that found a state over 0.1 eV lower (3% of a mean formation energy) in 6 of them, by at most 0.8 eV. The larger ones among them had had about 50 to 65 starts on PET-MAD, where later ones have 112."], "first_starts_that_became_something_else_on_PET-MAD": {"IrH(PF2)(PF3)* + F*": 35, "Ir(PF2)(PF3)* + F* + H*": 6, "IrH(PF2)2* + 2 F*": 6, "IrH(PF)(PF3)* + 2 F*": 3, "others": 12}, "formation_energy_eV": {"reaction": "Ir(solid) + 6 HF(g) + 2 PH3(g) → IrH(PF3)2* + 5.5 H2(g)", "rev-vdW-DF2": -5.5, "r²SCAN+rVV10": -6.3, "optB88-vdW": -5.82, "RPBE": -3.93, "range": "2.37 eV, 44% of their mean size (0.80 eV without RPBE)", "signs": "agree"}, "in_rev-vdW-DF2": {"bonded": "Ir to 1 Al and 2 Ir; H to 1 Ir", "bonds_to_the_slab_Å": {"Ir1–Al(s)": [2.54], "Ir1–Ir(s)": [2.71, 2.77], "H10–Ir(s)": [1.71]}, "own_bonds_Å": {"Ir1–P3": 2.17, "F2–P3": 1.57, "P3–F4": 1.59, "P3–F5": 1.58, "Ir1–P7": 2.17, "F6–P7": 1.57, "P7–F8": 1.58, "P7–F9": 1.58, "Ir1–H10": 1.87}, "bader_charge_e": -0.54, "bader_charges_e": {"Ir1": -0.51, "F2": -0.8, "P3": 2.45, "F4": -0.82, "F5": -0.79, "F6": -0.79, "P7": 2.46, "F8": -0.79, "F9": -0.81}, "work_function_eV": {"clean": 5.22, "with_it": 5.41}, "d_band_centre_of_the_bonded_atoms_when_clean_eV": -1.69, "largest_move_of_a_slab_atom_Å": 0.15, "wavenumbers_cm-1": "24 31 33 39 47 63 69 81 109 197 204 223 226 255 273 342 351 366 369 416 496 512 787 806 812 831 838 864 990 1601", "poses_and_their_eV_above_it_on_the_structures_mesh": [["Ir to 1 Al and 2 Ir; H to 1 Ir", 0.0], ["Ir to 2 Al and 2 Ir; H to 1 Ir", 0.01]], "structure_Å": "Ir1 0.00 0.00 2.04; F2 0.79 2.86 3.33; P3 1.24 1.36 3.18; F4 2.76 1.62 2.82; F5 1.47 1.07 4.71; F6 1.28 -1.98 4.26; P7 -0.08 -1.54 3.58; F8 -0.92 -1.35 4.90; F9 -0.60 -2.98 3.19; H10 -1.57 -0.87 1.54; Al(s) 1.32 -0.98 0.11; Ir(s) 0.31 1.53 -0.18; Ir(s) -1.41 -0.90 -0.16"}, "run_times": ["a search for a fragment's poses with the learned potential PET-MAD (74 atoms): 441 s on 16 vCPUs (AMD EPYC).", "relaxations with a learned potential, and not DFT (74 atoms): 19 s on one shared H100.", "rev-vdW-DF2 relaxation of a slab, 6 runs (64 to 74 atoms): 18 to 141 s each on 16 vCPUs (AMD EPYC).", "rev-vdW-DF2 single point on a slab, with a search for lower electronic states, 4 runs (64 to 74 atoms): 13 to 397 s each on 16 vCPUs (AMD EPYC, Intel Xeon).", "r²SCAN+rVV10 single point on a slab, with a search for lower electronic states, 2 runs (64 to 74 atoms): 79 to 140 s each on 16 vCPUs (AMD EPYC, Intel Xeon).", "optB88-vdW single point on a slab, with a search for lower electronic states, 2 runs (64 to 74 atoms): 30 to 96 s each on 16 vCPUs (AMD EPYC, Intel Xeon).", "RPBE single point on a slab, with a search for lower electronic states, 2 runs (64 to 74 atoms): 19 to 26 s each on 16 vCPUs (AMD EPYC).", "rev-vdW-DF2 force constants of an adsorbate by finite differences in the DFT code, 2 runs (74 atoms): 260 to 304 s each on 16 vCPUs (AMD EPYC)."]}